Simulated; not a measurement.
{"material": "amorphous SiO₂/largely crystalline HfO₂ with an oxide layer of 75% Ba and 25% Eu", "family": "dipole layers between amorphous silica and largely crystalline hafnia", "design": {"dopant": "Eu", "codopant": "Ba", "share": 75}, "added_cations_1e14_per_cm2": {"Ba": 5.44, "Eu": 1.81}, "method": "Learned potentials made this structure. NEP89 quenched the two films, and PET-MAD relaxed them, and then, with every mass set to 25 u, melted the middle of the stack at 5000 K, held it at 3200 K for 4.5 ps, cooled it to 1400 K in 9 ps and then to 100 K, and relaxed it. r²SCAN in VASP at 420 eV (PAW, Γ point, dipole correction) then relaxed it for up to 12 steps, towards 0.12 eV/Å. Atoms tagged 0 stayed where the potentials put them, and those tagged 2 moved as one body. A threshold shift is the vacuum step of a blank, which is the same stack with a layer of HfO₂, less this stack's. The learned potential is poor for open 4f shells, so it melted Y in place of Eu, and only the DFT relaxation tells the two apart. There Eu is trivalent, with its 4f electrons held in the core, so their levels are left out of the gap. Our DFT code has no PAW file of Eu, Gd or Yb with 4f in the core, so VASP calculated these cells. The undoped ones are our DFT code's.", "check_against_measurements": "This method missed its check: for six elements, differences between mean shifts were 0.32 V off, where 0.25 was allowed and predicting no change gives 0.44. That supports a large change's direction, and not its size. The other quantities are unchecked. No measured shift was compared for Ba. No measured shift was compared for Eu.", "limits": "There is no silicon channel, gate metal or fixed charge, and the layer was put at the interface by hand. The potentials have no explicit long-range electrostatics. PET-MAD's energies favour large dipoles more than r²SCAN's do, so it probably exaggerates differences between layers. The slab's free faces can set its gap. The melt's height is fixed by an assumed volume for each oxide, which the added thickness mostly repeats.", "note": "This is one small glass. Its step scatters from glass to glass by 0.6 to 1.2 V, depending on the layer, so only the mean of many is a prediction. A state's shares are of its weight inside VASP's PAW spheres, and another division would give other shares.", "zero_of_the_shifts": "The blank only adds HfO₂ to HfO₂, which should shift nothing, yet its vacuum step lies 0.26 ± 0.05 V from that of the stack with no layer, for an unknown cause. So the zero of these shifts is unsure by about that much, and those from the blank were mostly more negative than the measured ones.", "threshold_shift_of_all_cells_V": {"mean": -1.198, "standard_error": 0.086, "cells": 127, "mean_from_the_stack_with_no_layer": -0.934}, "r2SCAN": {"vacuum_step_hafnia_less_silica_eV": 1.185, "slab_gap_eV": 2.948, "highest_filled_state_shares": {"O": 0.91, "Si": 0.0, "Hf": 0.09, "Ba": 0.0, "Eu": 0.0}, "lowest_empty_state_shares": {"O": 0.47, "Si": 0.22, "Hf": 0.01, "Ba": 0.13, "Eu": 0.16}, "threshold_shift_V": -1.639, "largest_force_left_eV_per_angstrom": 0.347, "dopants": {"Ba": {"effective_coordination_number": 5.12, "oxygen_bond_angstrom": 2.677, "share_of_its_oxygens_on_Si": 0.83, "share_of_its_oxygens_on_Hf": 0.46}, "Eu": {"effective_coordination_number": 4.27, "oxygen_bond_angstrom": 2.227, "share_of_its_oxygens_on_Si": 0.9, "share_of_its_oxygens_on_Hf": 0.2}}, "Si_O_Si_bridges": 36, "oxygens_on_one_Si": 24, "O_O_bonds": 0}, "structure_from_the_learned_potentials": {"cell_angstrom": [10.5, 10.5, 30.0], "elements": "O O Si Si Si O O O Si O O Si O O Si O Si O Si Si O O O O O Si O Si O O O O Si O Si Si O O Si O O O O Si O O O O O O Si O O Si O O O O O O Si O Si O Si Si O O O Si Si O O O O O O O Hf O O Hf O Hf O Hf Hf O Hf O Hf Hf O O Hf O O O Hf O O O O O O Hf O O Hf O O Hf O O Hf O Hf O Hf O Hf Hf Hf O Hf O Hf O O O Hf O O O O O O O O O Hf O O Hf O O O Ba O Ba Ba Eu Ba O O O Eu Ba O O Ba", "tags": "11100011100110011011101000011110000000100010011110101111001111101011100022111121112122111221121122212221122111211111211112212211121212112211111211111111111111111", "positions_angstrom": [[3.477, 9.714, 15.872], [0.824, 8.183, 17.239], [0.161, 7.097, 12.604], [5.177, 0.056, 7.002], [10.236, 8.836, 7.388], [8.065, 0.122, 8.702], [1.556, 2.374, 14.472], [2.064, 9.284, 9.749], [2.227, 7.79, 10.368], [1.141, 4.42, 7.782], [4.697, 5.555, 5.822], [0.992, 1.669, 15.833], [2.328, 3.397, 19.078], [2.021, 5.082, 5.417], [1.091, 3.98, 6.216], [5.377, 4.581, 10.857], [5.812, 6.955, 16.679], [6.965, 6.523, 6.965], [8.928, 9.826, 9.859], [4.736, 4.099, 9.448], [3.715, 7.376, 10.658], [5.476, 10.496, 8.565], [8.02, 6.551, 9.372], [4.266, 1.364, 6.603], [8.49, 2.088, 6.973], [3.159, 6.142, 5.948], [2.283, 10.496, 5.632], [5.082, 0.997, 9.812], [9.598, 6.607, 11.44], [1.064, 1.202, 10.554], [6.168, 10.08, 15.986], [9.384, 10.019, 6.592], [2.674, 8.983, 6.146], [4.204, 9.258, 6.723], [2.622, 1.268, 6.616], [8.585, 3.684, 6.629], [8.774, 4.814, 7.809], [2.877, 6.382, 7.535], [2.169, 0.424, 9.713], [6.706, 0.15, 6.396], [2.934, 7.616, 5.264], [1.292, 8.655, 6.977], [0.623, 0.088, 15.602], [8.154, 0.487, 7.123], [1.854, 2.555, 6.037], [9.102, 0.272, 11.144], [3.162, 4.525, 9.391], [7.992, 8.666, 10.685], [4.962, 2.516, 9.273], [9.471, 7.399, 7.196], [7.194, 0.895, 15.564], [7.084, 4.106, 6.038], [7.896, 3.957, 11.807], [0.354, 6.645, 17.578], [6.173, 0.891, 10.968], [5.145, 9.531, 13.613], [10.009, 3.853, 5.783], [5.543, 4.683, 8.185], [5.815, 4.693, 13.429], [1.382, 6.565, 9.57], [8.155, 7.025, 10.884], [6.448, 2.274, 15.955], [4.889, 9.283, 15.194], [2.164, 1.002, 8.175], [6.558, 4.787, 11.995], [2.068, 5.464, 8.598], [2.153, 1.469, 16.972], [3.627, 0.644, 10.419], [9.962, 8.26, 13.455], [8.352, 6.4, 7.828], [6.032, 5.204, 6.712], [10.206, 9.215, 8.969], [9.432, 3.299, 23.092], [1.926, 10.159, 22.473], [1.942, 1.642, 20.884], [2.522, 10.271, 19.04], [8.443, 0.69, 16.532], [10.019, 3.398, 19.087], [3.369, 8.56, 22.921], [5.029, 0.875, 18.227], [7.769, 4.286, 21.162], [8.607, 4.892, 19.486], [10.011, 8.643, 24.736], [5.947, 3.675, 21.813], [1.957, 1.564, 24.398], [3.138, 1.523, 22.735], [8.769, 8.053, 19.883], [5.023, 5.681, 21.821], [6.367, 9.873, 18.362], [4.186, 3.341, 22.888], [8.744, 1.38, 22.887], [0.58, 0.044, 20.741], [9.564, 6.544, 18.566], [6.868, 4.716, 23.632], [5.967, 10.4, 21.86], [2.668, 4.87, 16.071], [9.823, 6.993, 22.85], [7.27, 7.706, 24.663], [5.994, 6.58, 23.711], [0.328, 8.403, 20.327], [9.937, 10.134, 22.596], [1.562, 3.515, 22.598], [2.038, 8.611, 24.552], [6.829, 1.88, 22.155], [10.318, 5.954, 16.226], [0.683, 6.886, 24.311], [1.78, 6.775, 22.613], [5.642, 9.318, 20.101], [5.372, 7.215, 20.42], [2.376, 5.05, 20.955], [1.949, 4.99, 24.621], [6.128, 2.699, 18.218], [7.956, 9.216, 21.18], [5.474, 3.542, 19.863], [1.932, 9.915, 17.191], [1.424, 7.882, 11.841], [8.777, 5.203, 22.853], [3.308, 8.117, 20.982], [0.94, 3.55, 20.588], [8.226, 9.087, 18.357], [1.871, 6.891, 20.42], [3.08, 5.136, 22.912], [0.569, 3.348, 24.292], [5.193, 5.499, 16.991], [8.439, 8.502, 23.258], [9.953, 1.383, 24.58], [3.385, 1.606, 19.237], [10.131, 5.19, 20.929], [1.555, 6.012, 18.46], [7.436, 10.296, 23.256], [3.394, 4.898, 17.981], [9.973, 5.174, 24.633], [10.303, 2.673, 16.337], [5.454, 8.351, 22.474], [7.51, 6.829, 22.291], [5.597, 8.058, 17.853], [3.999, 6.726, 23.973], [4.365, 10.484, 23.159], [9.859, 1.611, 21.125], [7.242, 6.601, 19.692], [9.268, 1.76, 18.138], [4.448, 1.244, 20.967], [3.913, 6.392, 19.308], [0.745, 10.233, 24.186], [7.811, 3.795, 17.91], [7.624, 0.71, 14.033], [4.262, 3.114, 17.564], [7.811, 4.563, 15.342], [4.978, 7.66, 15.389], [4.156, 2.937, 15.035], [9.383, 2.769, 10.256], [0.896, 4.524, 15.08], [9.074, 8.658, 15.84], [7.454, 1.249, 18.917], [0.025, 0.385, 18.725], [7.309, 6.819, 16.128], [6.956, 10.122, 12.348], [0.819, 10.476, 12.831], [6.946, 6.466, 11.813], [0.778, 5.8, 13.341], [4.088, 6.746, 12.948]]}, "structure_after_r2SCAN": {"cell_angstrom": [10.5, 10.5, 30.0], "elements": "O O Si Si Si O O O Si O O Si O O Si O Si O Si Si O O O O O Si O Si O O O O Si O Si Si O O Si O O O O Si O O O O O O Si O O Si O O O O O O Si O Si O Si Si O O O Si Si O O O O O O O Hf O O Hf O Hf O Hf Hf O Hf O Hf Hf O O Hf O O O Hf O O O O O O Hf O O Hf O O Hf O O Hf O Hf O Hf O Hf Hf Hf O Hf O Hf O O O Hf O O O O O O O O O Hf O O Hf O O O Ba O Ba Ba Eu Ba O O O Eu Ba O O Ba", "tags": "11100011100110011011101000011110000000100010011110101111001111101011100022111121112122111221121122212221122111211111211112212211121212112211111211111111111111111", "positions_angstrom": [[3.821, 10.289, 15.892], [1.409, 8.597, 17.187], [0.083, 7.336, 12.542], [5.177, 0.056, 7.002], [10.236, 8.836, 7.388], [8.065, 0.122, 8.702], [1.641, 2.62, 14.208], [2.229, 9.229, 9.567], [2.18, 7.839, 10.417], [1.141, 4.42, 7.782], [4.697, 5.555, 5.822], [1.165, 1.97, 15.622], [2.939, 3.778, 18.977], [2.021, 5.082, 5.417], [1.091, 3.98, 6.216], [5.343, 4.619, 10.854], [6.258, 7.317, 16.674], [6.965, 6.523, 6.965], [8.955, 9.858, 9.854], [4.743, 4.084, 9.458], [3.547, 7.376, 11.028], [5.476, 10.496, 8.565], [8.045, 6.565, 9.365], [4.266, 1.364, 6.603], [8.49, 2.088, 6.973], [3.159, 6.142, 5.948], [2.283, 10.496, 5.632], [5.132, 0.972, 9.857], [9.547, 6.577, 11.501], [1.079, 1.125, 10.492], [6.523, 10.368, 15.938], [9.384, 10.019, 6.592], [2.674, 8.983, 6.146], [4.204, 9.258, 6.723], [2.622, 1.268, 6.616], [8.585, 3.684, 6.629], [8.774, 4.814, 7.809], [2.877, 6.382, 7.535], [2.222, 0.365, 9.687], [6.706, 0.15, 6.396], [2.934, 7.616, 5.264], [1.292, 8.655, 6.977], [0.847, 0.377, 15.519], [8.154, 0.487, 7.123], [1.854, 2.555, 6.037], [9.133, 0.362, 11.084], [3.161, 4.491, 9.354], [8.067, 8.686, 10.665], [5.034, 2.506, 9.32], [9.471, 7.399, 7.196], [7.606, 1.144, 15.528], [7.084, 4.106, 6.038], [7.871, 4.037, 11.736], [0.945, 7.061, 17.504], [6.226, 0.816, 11.001], [5.36, 9.714, 13.68], [10.009, 3.853, 5.783], [5.543, 4.683, 8.185], [5.86, 4.795, 13.439], [1.415, 6.561, 9.59], [8.147, 7.047, 10.878], [6.901, 2.574, 15.791], [5.153, 9.626, 15.284], [2.164, 1.002, 8.175], [6.526, 4.858, 11.972], [2.068, 5.464, 8.598], [2.397, 1.949, 16.684], [3.651, 0.65, 10.42], [9.748, 8.457, 13.341], [8.352, 6.4, 7.828], [6.032, 5.204, 6.712], [10.206, 9.215, 8.969], [10.128, 3.707, 22.947], [2.622, 10.568, 22.329], [2.586, 2.069, 20.796], [3.096, 10.775, 18.97], [8.689, 0.897, 16.684], [10.648, 3.781, 18.961], [4.064, 8.968, 22.777], [5.656, 1.246, 18.16], [8.428, 4.665, 21.023], [9.22, 5.264, 19.348], [10.706, 9.051, 24.592], [6.633, 4.078, 21.7], [2.652, 1.973, 24.254], [3.833, 1.931, 22.591], [9.398, 8.34, 19.927], [5.71, 6.097, 21.654], [7.067, 10.279, 18.272], [4.882, 3.75, 22.743], [9.439, 1.788, 22.743], [1.263, 0.427, 20.63], [10.158, 6.937, 18.484], [7.563, 5.124, 23.488], [6.677, 10.789, 21.75], [3.196, 5.162, 15.879], [10.518, 7.401, 22.706], [7.965, 8.114, 24.518], [6.69, 6.988, 23.567], [1.001, 8.803, 20.205], [10.633, 10.542, 22.452], [2.257, 3.923, 22.454], [2.733, 9.019, 24.407], [7.525, 2.291, 22.03], [10.863, 6.407, 16.152], [1.379, 7.294, 24.167], [2.476, 7.183, 22.468], [6.32, 9.742, 19.989], [5.965, 7.637, 20.206], [3.014, 5.451, 20.82], [2.645, 5.398, 24.476], [6.688, 3.07, 18.114], [8.621, 9.643, 21.084], [6.02, 3.841, 19.764], [2.231, 10.445, 17.237], [1.11, 8.234, 11.616], [9.472, 5.611, 22.708], [3.996, 8.512, 20.837], [1.586, 3.965, 20.481], [8.861, 9.395, 18.409], [2.551, 7.287, 20.288], [3.776, 5.544, 22.768], [1.264, 3.756, 24.148], [5.767, 5.806, 16.974], [9.135, 8.911, 23.114], [10.648, 1.791, 24.435], [4.082, 2.041, 19.23], [10.76, 5.603, 20.785], [2.141, 6.358, 18.325], [8.132, 10.704, 23.111], [3.936, 5.238, 17.832], [10.669, 5.582, 24.488], [10.486, 2.946, 16.197], [6.149, 8.759, 22.33], [8.242, 7.249, 22.138], [6.28, 8.37, 17.915], [4.694, 7.134, 23.829], [5.06, 10.892, 23.015], [10.487, 1.963, 20.905], [7.858, 6.929, 19.601], [9.778, 2.158, 18.159], [5.116, 1.638, 20.894], [4.466, 6.76, 19.146], [1.44, 10.641, 24.041], [8.386, 4.13, 17.813], [8.142, 0.822, 14.038], [4.792, 3.422, 17.465], [8.039, 4.892, 15.186], [5.132, 8.023, 15.635], [4.413, 2.805, 15.061], [9.425, 2.843, 10.268], [1.281, 4.836, 15.014], [9.506, 8.903, 15.908], [8.011, 1.682, 18.98], [0.618, 0.748, 18.531], [7.62, 7.231, 15.825], [7.204, 10.124, 12.458], [0.674, 10.709, 12.823], [6.893, 6.536, 11.763], [0.942, 6.204, 13.3], [4.215, 6.856, 13.325]]}, "run_times": ["melt and quench of 2 cells with the learned potential PET-MAD, 64 runs (161 atoms): 1,944 to 5,264 s each on 4 vCPUs (AMD EPYC, Intel Xeon).", "r²SCAN relaxation in VASP, 128 runs (161 atoms): 1,142 to 6,429 s each on 16 vCPUs (AMD EPYC, Intel Xeon).", "HSE06 single point in VASP, 4 runs (161 atoms): 1,401 to 2,580 s each on 16 vCPUs (AMD EPYC)."]}